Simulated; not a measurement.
{"formula": "MgMn5FeO12", "space_group": "P1", "property": "band gap", "method": {"name": "HSE06, without phonons or spin–orbit coupling", "program": "dft", "known_error": "In our tests on 44 magnetic insulators of 3d metals, HSE06 missed the measured gap, mostly an edge of absorption, by 0.7 eV on average, and was usually too wide."}, "notes": ["Whether the gap is direct is left open, since the calculated cell is nearly 3 copies of a smaller one, whose bands it folds together.", "The remaining notes are on the crystal's structure and ground state.", "r²SCAN+U+rVV10 can choose the wrong magnetic order, or give one to a crystal that really has none."], "caution": "The crystal's structure or ground state is in some doubt; see the notes after the results.", "structure": {"cell": {"a": 4.99, "b": 4.988, "c": 9.454, "alpha": 84.33, "beta": 80.45, "gamma": 61.06}, "sites": [["Mg", "1a", -0.0117, -0.0001, 0.0056], ["Mn", "1a", 0.0915, 0.6535, 0.7458], ["Mn", "1a", 0.422, 0.9842, 0.7458], ["Mn", "1a", 0.5783, 0.6551, 0.2669], ["Mn", "1a", 0.7592, 0.3207, 0.7333], ["Mn", "1a", 0.906, -0.0128, 0.2875], ["Fe", "1a", 0.2446, 0.321, 0.2707], ["O", "1a", 0.057, 0.3028, 0.8514], ["O", "1a", 0.1641, 0.9481, 0.6379], ["O", "1a", 0.2226, 0.6575, 0.3738], ["O", "1a", 0.2608, 0.9796, 0.1618], ["O", "1a", 0.3451, 0.69, 0.8645], ["O", "1a", 0.438, 0.3277, 0.6466], ["O", "1a", 0.5531, 0.9668, 0.3741], ["O", "1a", 0.6423, 0.3074, 0.1612], ["O", "1a", 0.7369, 0.9837, 0.8513], ["O", "1a", 0.7815, 0.6709, 0.6467], ["O", "1a", 0.8611, 0.3294, 0.3753], ["O", "1a", 0.9282, 0.6897, 0.1618]], "relaxed_in": "r²SCAN+U+rVV10 (U = 1.7 eV on Mn and 2.5 eV on Fe)", "starting_structure": "a calculated one from the Materials Project"}, "values": {"band_gap_eV": 2.39, "gap_type": null, "least_direct_gap_eV": null, "sizes_of_the_largest_moments_within_atomic_spheres_μB": {"Fe": 3.98, "Mn": 3.31, "O": 0.13}}, "ground_state": {"method": "r²SCAN+U+rVV10", "program": "dft", "energy_above_hull_meV_per_atom": 103, "band_gap_eV": 1.05, "magnetic_order": "ferrimagnetic", "kind_of_order_is_decided_in_this_method": false}, "notes_on_the_results": {"notes": ["The remaining notes are on the crystal's structure and ground state.", "Another structure of this formula, one from the Materials Project in space group P1 too but with its atoms arranged differently, lies 11 meV per atom below the crystal.", "The magnetic order is undecided, since the lowest states are too close to rank with confidence.", "The gap depends on the order: in r²SCAN+U+rVV10 and on the same k-points, another state, with opposed spins and no net moment, has a gap that is 0.07 eV wider."]}, "run_times": {"this_property": ["HSE06 single point with band energies (19 atoms, 40 k-points, bands at 7 k-points, spin-polarised): 68 s on 16 vCPUs (AMD EPYC)."]}}